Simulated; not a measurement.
{"formula": "CoAl", "space_group": "Pm-3m", "property": "the elastic constants, and the bulk, shear and Young's moduli", "method": {"name": "small strains, starting from the crystal as relaxed in LAK", "program": "VASP 6.6.1", "run_in": "LAK", "as_run": ["VASP strained the relaxed crystal, in LAK."], "in_general": "The cell is strained slightly along each independent direction, its atoms are relaxed, and the elastic constants are read from the stresses, in the ground state's own method and magnetic order. The moduli are Hill's means for a dense polycrystal at 0 K. They say how a perfect crystal gives at first, and nothing of when it yields or breaks. Our DFT code, VASP or ABINIT gives the forces and stresses, and our own scripts fit the constants to them. Outside our DFT code they also relax the atoms, and they correct VASP's stress for its cutoff."}, "notes": ["VASP strained the relaxed crystal, in LAK."], "structure": {"cell": {"a": 2.883}, "sites": [["Co", "1a", 0, 0, 0], ["Al", "1b", 0.5, 0.5, 0.5]], "relaxed_in": "LAK", "starting_structure": "a calculated one from the Open Quantum Materials Database"}, "values": {"bulk_modulus_in_GPa": 133, "shear_modulus_in_GPa": 125, "Young's_modulus_in_GPa": 286}, "notes_on_the_results": {"notes": ["Elastic constants in GPa (atoms relaxed under strains of about 2%, averaged over magnetic domains): C₁₁ = 262, C₁₂ = 68.7, C₄₄ = 149.", "A polycrystal, by Hill's mean: bulk modulus 133 GPa, shear modulus 125 GPa, Young's modulus 286 GPa, Poisson's ratio 0.14."]}, "run_times": {"this_calculation": ["The learned potential PET-OMat, finite-difference Hessian to precondition DFT's relaxation, 5 runs (4 atoms): 1 s each on 4 vCPUs (AMD EPYC), summing to 5 s.", "VASP, LAK relaxation in a fixed cell for the elastic constants, 4 runs (4 atoms, 8,100 k-points, spin-polarised, 1 step): 8.9 to 23 min each on 32 vCPUs, summing to 59 min.", "VASP, LAK relaxation in a fixed cell for the elastic constants (4 atoms, 8,100 k-points, spin-polarised, 1 step): 6.9 min on 16 vCPUs (Intel Xeon).", "Together these used 33 vCPU-hours."]}}